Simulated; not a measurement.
{"formula": "Y3Cu3Sb4", "space_group": "I-43d", "property": "point defect", "of": {"defect": "C on Sb's site"}, "method": {"name": "r²SCAN supercell at one k-point, searched from several starting structures in PBEsol, corrected for its size, and set against HSE06's band edges", "program": "VASP 6.6.1, with our DFT code for the band edges and the permittivity, and pydefect 0.10.1 for the correction", "known_error": "Twenty-four acceptors' levels were 0.26 eV from measured ones on average, and mostly too deep; formation energies were 0.5 eV off for Schottky and Frenkel pairs, nearly all in halides, and a like calculation of neutral oxygen vacancies was 0.8 eV off."}, "caution": "Some of these results are doubtful; see the notes after them.", "values": {"host_band_gap_eV": 0.63, "stable_charges": [0, -1], "transition_levels": [{"charges": "0/-1", "above_valence_band_eV": 0.18, "below_conduction_band_eV": 0.45, "kind": "probably a shallow acceptor"}], "formation_energy_with_fermi_level_at_valence_band_top_eV": {"+1": 4.64, "0": 4.62, "-1": 4.79}, "formation_energy_with_fermi_level_in_mid_gap_eV": 4.48, "growth_for_these_energies": {"favours_the_defect": "most", "chemical_potentials_from_elements_at_0_K_eV": {"C": 0.0, "Sb": 0.0}, "in_equilibrium_with": ["the phases into which the crystal would decompose, in its place", "elemental C", "elemental Cu", "solid YSb from the Materials Project", "solid YCuSb₂ from the Materials Project"]}, "unpaired_electrons": {"0": 1, "-1": 0}}, "structure": {"cell": {"a": 9.569}, "sites": [["Y", "12a", 0.375, 0, 0.25], ["Cu", "12b", 0.875, 0, 0.25], ["Sb", "16c", 0.0782, 0.0782, 0.0782]], "relaxed_in": "r²SCAN", "starting_structure": "a calculated one from the Materials Project"}, "ground_state": {"method": "r²SCAN", "program": "our DFT code", "energy_above_hull_meV_per_atom": 8, "magnetic_order": "none"}, "notes_on_the_results": {"notes": ["Charges from +1 to −1 were calculated, in a supercell of 60 atoms whose images lie 9.6 Å apart. There, at one mean-value k-point, away from Γ, VASP relaxed ten defect structures with PBEsol, and then, with r²SCAN, the best at each charge that the defect held. A relaxation stops, often at its first step in the second functional, once it is predicted to gain under 4 meV more in the first or 8 meV in the second, and that gain is counted. One that runs out of steps may have up to 50 meV left. The size correction (after Kumagai and Oba) uses a static permittivity of 28, from our DFT code's perturbation theory with r²SCAN. That functional gives this crystal a direct gap of only 0.48 eV, so the permittivity is a rough one, from a coarse k-mesh that avoids the points of high symmetry.", "Aligned by the mean electrostatic potential, HSE06's valence-band top lies 0.18 eV below r²SCAN's, and its conduction-band bottom 0.01 eV above r²SCAN's, whose gap is 0.44 eV with the supercell's settings. These values leave out spin–orbit coupling, which narrows the ground state's gap by 0.09 eV. Unless it is said below, a deep level stays put while those edges move, so its depth changes by that edge's shift.", "No positive state was found to be stable in the gap (though the crossing (+1/0) lies only 0.02 eV inside the valence band). At a charge of 0 the hole has a wide orbital made of the band's own states, so that hole's energy is counted from the valence-band top, and moves with it from r²SCAN to HSE06.", "At a charge of −1, it has 3 Cu at 1.95 to 2.18 Å and 3 Y at 2.49 to 2.66 Å, where Sb had 3 Cu at 2.65 Å and 6 Y at 3.26 to 3.37 Å (of which 3 Y are now 4.02 to 4.31 Å away), and lies 0.9 Å off the site, and one Cu atom has moved 1.1 Å towards the defect's site. At a charge of 0, with one unpaired electron and 41% of the atoms' spin on one C, it has 3 Cu at 2.10 to 2.17 Å and 3 Y at 2.62 to 2.69 Å, where Sb had 3 Cu at 2.65 Å and 6 Y at 3.26 to 3.37 Å (of which 3 Y are now 4.13 to 4.18 Å away), and lies 0.9 Å off the site.", "At a charge of +1 it or the atoms near it can rearrange, but the best such structure that was found misses being stable by 0.02 eV where it comes nearest: it has 2 Cu at 2.05 to 2.18 Å, 1 Sb at 2.41 Å and 3 Y at 2.48 to 3.24 Å, where Sb had 3 Cu at 2.65 Å and 6 Y at 3.26 to 3.37 Å (of which 3 Y are now 3.95 to 4.49 Å away and 1 Cu is now 4.13 Å away), and lies 1.3 Å off the site.", "These energies put the crystal 8 meV per atom above its competing phases of other formulas, which is within the functional's error, so it is taken as level with them, which narrows the chemical potentials' range or fixes them.", "The following capture's numbers are only for information, and aren't settled, since a carrier has a wide orbital, which so small a cell confines. At a charge of 0 the defect can capture an electron from the conduction-band bottom, which frees 0.45 eV. The atoms then move, by 5.5 amu^½ Å in mass-weighted distance, and give 0.18 eV to phonons, so the emission peaks at 0.27 eV. Of that relaxation, 0.03 eV is the correction for the cell's size, mostly for the ions' polarisation beyond it. The motion and its forces are only those within the cell. By the forces that set off that motion, the phonons' mean energy is 12 meV, and so the Huang–Rhys factor is 15. That makes the band 0.11 eV wide at half its height in the cold, and 0.23 eV at 300 K. The two states' parabolas cross 0.11 eV up, which is the classical barrier to capture without light. Any error in HSE06's gap passes into these energies.", "The level (0/−1) is probably shallow, since nearly all of its depth is the correction for the cell's size. Only the nearest neighbours are listed, so longer bonds may be left out.", "The remaining notes are on the crystal's structure and ground state.", "In r²SCAN, a gap as narrow as this crystal's is often half the real one, or less."]}, "run_times": {"this_property": ["Our DFT code, r²SCAN single point (20 atoms, 3×3×3 k-mesh): 8 s on 4 vCPUs (Intel Xeon 6975P-C).", "Our DFT code, HSE06 single point with band energies (20 atoms, 32 k-points, bands at 1 k-point): 2.5 min on 16 vCPUs (AMD EPYC).", "Our DFT code, r²SCAN single point with band energies (20 atoms, 4×4×4 k-mesh, bands at 4 k-points): 22 s on 4 vCPUs (AMD EPYC).", "Our DFT code, r²SCAN DFPT permittivity and Born charges with their ground state (20 atoms, 3×3×3 k-mesh): 4.9 min on 16 vCPUs (AMD EPYC).", "Our DFT code, r²SCAN DFPT Γ-point phonons with their ground state (20 atoms, 3×3×3 k-mesh): 21 min on 16 vCPUs (AMD EPYC).", "pydefect, finite-size charge corrections, 10 runs: 2 to 3 s each on 4 vCPUs, summing to 23 s.", "Its runs, timed or not, include those on the perfect crystal, and any on an element, but not those behind its hull of competing phases."]}}